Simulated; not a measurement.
{"formula": "ZnTe", "space_group": "P6_422", "property": "Seebeck coefficient against doping and temperature", "of": {"carriers": "electrons"}, "method": {"name": "Boltzmann equation at a constant relaxation time, on HSE06's bands with spin–orbit coupling, as our own script fitted them to its levels and r²SCAN's", "program": "The DFT code and BoltzTraP2 26.3.1", "known_error": "In our tests on 16 doped crystals with gaps under 1 eV in r²SCAN, it missed 66 measured coefficients by 20 μV/K in the median, and nine in ten by under 70. Our checks add no k-points between the lines that a note describes, so a value can occasionally be off by several times what they show, above all where many bands cross near an edge, as in a supercell."}, "notes": ["Each mass is that of one parabolic band with as many electrons and the same conductivity or Seebeck coefficient.", "The values without an axis are for grains of all orientations side by side.", "While one sign of carrier conducts, the coefficient depends on how the relaxation time changes with energy, and not on its length. The second set of values has scattering in proportion to the density of states, which in doped crystals missed measurements by more, nearly always falling short, and sometimes had the wrong sign.", "Doping only moves the Fermi level in the static crystal's bands, which is crude at 10²¹ per cm³. Phonon drag and polarons are left out, and whether the crystal can be so doped or so heated isn't calculated.", "The remaining notes are on the crystal's structure and ground state.", "Without spin–orbit coupling, a narrow gap in r²SCAN+rVV10 of a compound of Sb, Te, Hg or Tl can be too wide as well as too narrow.", "With spin–orbit coupling a gap in r²SCAN+rVV10 is usually too narrow, so it needn't be nearer the real one than the gap without."], "caution": "Some of these results are doubtful; see the notes after them.", "structure": {"cell": {"a": 4.272, "c": 9.674}, "sites": [["Zn", "3c", 0.5, 0, 0], ["Te", "3d", 0.5, 0, 0.5]], "relaxed_in": "r²SCAN+rVV10", "starting_structure": "a calculated one from the Materials Project"}, "values": {"net_doping_per_cm3": [1e+18, 1e+19, 1e+20, 1e+21], "seebeck_coefficient_microvolt_per_K": {"300 K": [-301, -171, -66, null], "600 K": [-459, -275, -124, null], "900 K": [-540, -346, -177, null]}, "seebeck_coefficient_with_scattering_by_density_of_states_microvolt_per_K": {"300 K": [-164, null, -32, null], "600 K": [-303, -129, -55, null], "900 K": [-393, -207, -80, null]}, "seebeck_coefficient_by_axis_microvolt_per_K": {"a": {"300 K": [-285, -158, -62, null], "600 K": [-444, -261, -116, null], "900 K": [-526, -333, -167, null]}, "c": {"300 K": [null, -186, -69, null], "600 K": [-475, -288, -131, null], "900 K": [-552, -358, -185, null]}}, "conductivity_over_relaxation_time_1e18_per_ohm_m_s": {"300 K": [0.2, 1.6, 12, null], "600 K": [0.14, 1.4, 12, null], "900 K": [0.12, 1.2, 11, null]}, "conductivity_over_relaxation_time_by_axis_1e18_per_ohm_m_s": {"a": {"300 K": [0.17, 1.2, 8.2, null], "600 K": [0.11, 0.99, 7.8, null], "900 K": [0.086, 0.83, 7.1, null]}, "c": {"300 K": [null, 2.3, 20, null], "600 K": [0.22, 2.1, 19, null], "900 K": [0.2, 2.0, 18, null]}}, "undoped_seebeck_coefficient_microvolt_per_K": {"600 K": -342, "900 K": -224}, "undoped_seebeck_coefficient_with_scattering_by_density_of_states_microvolt_per_K": {"600 K": -876, "900 K": -508}, "undoped_seebeck_coefficient_by_axis_microvolt_per_K": {"a": {"600 K": -858, "900 K": -518}, "c": {"600 K": null, "900 K": -54}}, "undoped_conductivity_over_relaxation_time_1e18_per_ohm_m_s": {"600 K": 2e-05, "900 K": 0.0024}, "undoped_conductivity_over_relaxation_time_by_axis_1e18_per_ohm_m_s": {"a": {"600 K": 1.2e-05, "900 K": 0.0013}, "c": {"600 K": 3.8e-05, "900 K": 0.0046}}, "undoped_carriers_of_each_sign_per_cm3": {"600 K": 90000000000000.0, "900 K": 1.2e+16}, "fermi_level_above_the_conduction_band_bottom_eV": {"300 K": [0.0, 0.07, 0.21, null], "600 K": [-0.11, 0.02, 0.19, null], "900 K": [-0.24, -0.06, 0.16, null]}, "conductivity_mass_in_electron_masses": {"300 K": [0.14, 0.18, 0.23, null], "600 K": [0.2, 0.21, 0.24, null], "900 K": [0.23, 0.23, 0.26, null]}, "seebeck_mass_in_electron_masses": {"300 K": [0.22, 0.35, 0.49, null], "600 K": [0.38, 0.42, 0.51, null], "900 K": [0.48, 0.49, 0.56, null]}, "highest_power_factor_over_relaxation_time_1e10_W_per_m_K2_s": {"300 K": 6.7, "600 K": 27, "900 K": 56}, "doping_at_that_power_factor_per_cm3": {"300 K": 7e+20, "600 K": 8e+20, "900 K": 9e+20}, "seebeck_coefficient_at_that_power_factor_microvolt_per_K": {"300 K": -33, "600 K": -64, "900 K": -89}, "with_a_coefficient_of_at_least_100_microvolt_per_K": {"highest_power_factor_over_relaxation_time_1e10_W_per_m_K2_s": {"300 K": 5.8, "600 K": null, "900 K": 50}, "doping_at_that_power_factor_per_cm3": {"300 K": 4e+19, "600 K": null, "900 K": 6e+20}, "seebeck_coefficient_at_that_power_factor_microvolt_per_K": {"300 K": -104, "600 K": null, "900 K": -100}}, "gap_of_these_bands_eV": 1.28}, "ground_state": {"method": "r²SCAN+rVV10", "program": "dft", "energy_above_hull_meV_per_atom": 141, "magnetic_order": "none"}, "notes_on_the_results": {"notes": ["The bands are r²SCAN's, corrected by a fit to HSE06's own levels at 41 k-points. Near the edges the fit misses a point that is left out of it by about 4 meV, on average.", "The bands have a gap of 1.28 eV, against a gap of 0.94 eV in r²SCAN with spin–orbit coupling.", "Within 0.3 eV of their bottom, the conduction bands have minima at Γ (one valley) and at K (2 valleys, 0.07 eV higher). Valleys with a barrier of under 15 meV between them count as one. Where two bands cross, the interpolation can make the crossing look like a valley.", "The sums count the calculated bands' states within 1.2 eV of the band edges, with BoltzTraP2's limit on the Fermi function's argument (fd._FD_XMAX) set to 60. For the second set, our script finds the mean squared velocity at each energy in bins of 0.005 meV, on up to eight randomly shifted k-meshes.", "BoltzTraP2 interpolated the bands from 1,575 k-points that symmetry leaves distinct, and misses further points near the edges by about 1 meV. The crystal's lattice planes lie up to 9.7 Å apart, so each k-point near a band edge was put on a line of 12 across the zone, at right angles to those planes. As a check, the sums were repeated with lines of half as many, and with a Fourier series that is smoother from one line to the next, each time with other random shifts. That changes the given tables of Seebeck coefficients and conductivities by 5% or less, with a coefficient's size taken as at least 86 μV/K and at most 500. Any that it changes by over 5%, or doesn't give, is null, as is an axis's coefficient wherever its conductivity is. So is any mass or power factor that rests on one, or itself changes by over 10%, or whose best doping isn't settled.", "The undoped values hang on the gap, and the coefficient above all on the assumption that electrons and holes have the same relaxation time. At 600 and 900 K they hold only for a perfect crystal, since a real one's defects can outnumber so few carriers. At 300 K so few carriers cross the gap that they aren't given.", "A Seebeck coefficient is also null where the Fermi level would lie over 0.5 eV beyond the gap, which wasn't calculated.", "The highest power factor is sought among the dopings of 10¹⁷ to 10²¹ per cm³ that give the coefficient the carriers' own sign, and leave the Fermi level within 0.5 eV of the gap. At 300, 600 and 900 K it is still rising at one of those limits. At 300, 600 and 900 K its coefficient is under 100 μV/K in size, so the carriers' own conduction of heat would leave a poor thermoelectric.", "The remaining notes are on the crystal's structure and ground state.", "The crystal's relaxation began in space group P3_121 with 6 atoms in the primitive cell, and ended within 0.03 Å of the higher symmetry of space group P6_422.", "The crystal lies 141 meV per atom above another structure of this formula, a measured one (COD 1540181) in space group F-43m."]}, "run_times": {"this_property": ["r²SCAN single point, 2 runs (6 atoms): 7 s (81 k-points) and 10 s (243 k-points) on 4 vCPUs (AMD EPYC).", "r²SCAN single point with band energies, 4 runs (6 atoms, 81 k-points): from 7 s (bands at 7 k-points) to 15 s (bands at 68 k-points) on 4 vCPUs (AMD EPYC), summing to 40 s.", "r²SCAN+SOC single point with band energies, 12 runs (6 atoms, 81 k-points): from 11 s (bands at 31 k-points) to 58 s (bands at 152 k-points) on 16 vCPUs, summing to 8.5 min.", "r²SCAN+SOC single point with band energies, 2 runs (6 atoms, 81 k-points): 15 s (bands at 3 k-points) and 18 s (bands at 7 k-points) on 4 vCPUs (AMD EPYC).", "Gaussian-process model of a hybrid's correction to the bands, 3 runs: 1 to 2 s each on 4 vCPUs (AMD EPYC), summing to 4 s.", "HSE06+SOC single point with band energies, 2 runs (6 atoms, 36 k-points, light settings): 2.0 min (bands at 15 k-points) and 2.1 min (bands at 19 k-points) on 16 vCPUs (AMD EPYC).", "BoltzTraP2, band interpolation and Boltzmann transport, 3 runs (6 atoms, 14 bands): from 42 s (1,575 irreducible k-points) to 73 s (1,359 irreducible k-points) on 4 vCPUs (AMD EPYC), summing to 2.9 min.", "BoltzTraP2, band interpolation and search for valleys (6 atoms, 14 bands, 361 irreducible k-points): 15 s on 4 vCPUs (AMD EPYC).", "Together these used 3.7 vCPU-hours."]}}